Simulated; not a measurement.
{"formula": "LaPt4In", "space_group": "F-43m", "property": "surface energy and work function", "of": {"face": "(1 1 1)", "terminations": ["3 Pt, with In at 1.66 Å beneath it as cut", "La, with Pt at 0.57 Å beneath it as cut"]}, "method": {"name": "r²SCAN on a slab", "program": "dft", "known_error": "In our r²SCAN tests, work functions were 0.2 eV too low on average and up to 0.7 (37 faces of 16 crystals), and five elements' mean surface energies within 21% of measurement; compounds' are untested."}, "notes": ["The surface stress is rough: in our test on one face of a metal, it went from 0.8 to 1.9 N/m with the mesh and the thickness.", "The cut breaks 23.4 La–Pt (3.19 Å), 11.7 Pt–In (3.19 Å), 11.7 Pt–Pt (2.74 Å) and 3.9 La–In (3.33 Å) bonds per nm², for the two new faces together.", "The slab's two sides differ, so its energy and stress are their means, and any pair of numbers is in the order of the terminations.", "The slab is bare and stoichiometric. A learned potential (PET-OMat) chose its cut and starting positions, from which r²SCAN relaxed it, with its middle held. A reconstruction may have been missed, and no other thickness was tried.", "The values leave out spin–orbit coupling."], "caution": "Some of these results are doubtful; see the notes after them.", "values": {"mean_surface_energy_J_per_m2": 1.3, "work_function_eV": [4.73, 3.32], "mean_tensile_surface_stress_averaged_over_directions_N_per_m": 1.9, "outer_atoms_move_out_from_slab_middle_A": [{"Pt": -0.09}, {"La": -0.12}]}, "structure": {"cell": {"a": 7.698}, "sites": [["La", "4a", 0, 0, 0], ["Pt", "16e", 0.6242, 0.6242, 0.6242], ["In", "4c", 0.25, 0.25, 0.25]], "relaxed_in": "r²SCAN", "starting_structure": "a calculated one from the Materials Project", "slab": {"atoms": 24, "thickness_A": 17.8, "surface_cell": {"a": 5.44, "b": 5.44, "gamma": 120.0}}}, "ground_state": {"method": "r²SCAN", "program": "dft", "energy_above_hull_meV_per_atom": 0, "magnetic_order": "none"}, "notes_on_the_results": {"notes": ["Relaxing moves In atoms by up to 1.7 Å, so the values are of a face that has rearranged, and may no longer end as it was cut.", "Another cut of this face gives 1.32 J/m², as the mean of its two sides."]}, "run_times": {"this_property": ["The learned potential PET-OMat, first guess at the structure, which DFT may not use (6 atoms): 10 s on 4 vCPUs (Intel Xeon).", "The learned potential PET-OMat, screening and relaxations of candidate slabs, 3 runs (at most 112 atoms): from 64 s (1 face) to 2.9 min (7 faces) on 16 vCPUs (AMD EPYC), summing to 5.2 min.", "r²SCAN relaxation in a fixed cell, 5 runs (cell with vacuum): from 38 s (24 atoms, 49 k-points, 5 steps) to 3.1 min (48 atoms, 28 k-points, 5 steps) on 16 vCPUs (AMD EPYC), summing to 7.9 min.", "r²SCAN single point, 7 runs: from 30 s (24 atoms, 100 k-points, cell with vacuum) to 3.2 min (48 atoms, 60 k-points, cell with vacuum) on 16 vCPUs (AMD EPYC), summing to 11 min.", "r²SCAN single point, 2 runs (6 atoms): 58 s (1,500 k-points) and 1.7 min (1,920 k-points) on 4 vCPUs (AMD EPYC).", "Together these used 6.5 vCPU-hours.", "These runs were for 5 cuts of its faces together."]}}